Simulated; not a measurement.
{"formula": "C16H12NiO12", "space_group": "P-1", "property": "surface energy and band edges", "of": {"face": "(0 1 1)", "termination": "O, with H at 0.91 Å and CH at 1.14 Å beneath it as cut"}, "method": {"name": "r²SCAN+rVV10 on a slab, with HSE06 for the band edges that are marked so", "program": "dft", "known_error": "Magnets with a gap are untested, and on ten faces of other crystals ionisation energies were on average 0.8 eV too low in r²SCAN and 0.4 eV off in HSE06, and up to 1.7 and 1.1 too low."}, "notes": ["The slab was started in the crystal's magnetic order, and no other was tried at the face.", "Layers, chains or molecules can stay where the learned potential left them, with forces under the limit, so the outer atoms' moves are unsure.", "The moments are sizes, for each element's outermost atoms, however deep those lie. Each is within a sphere whose radius is about 0.4 of its atom's shortest bond, so a change in that bond at the face changes the value by that alone.", "The cut isn't flat, but goes round some atoms.", "The cut breaks only hydrogen bonds, 6.6 H···O (1.85 to 1.86 Å) per nm², for the two new faces together.", "The slab's atoms weren't shaken in DFT, so any distortion that orders the orbitals at the face may have been missed. In our tests with a U on six faces whose ions have a choice of orbitals, shaking lowered two surface energies, by 12 and 23%.", "The slab is bare and stoichiometric. A learned potential (PET-OMat) chose its cut and starting positions, from which r²SCAN+rVV10 relaxed it, with its middle held. A reconstruction may have been missed.", "The remaining notes are on the crystal's structure and ground state.", "Without a U, the gap in r²SCAN+rVV10 of a compound with moments on an open d shell can be several times too narrow.", "r²SCAN+rVV10 can choose the wrong magnetic order, or give one to a crystal that really has none."], "caution": "The crystal's structure or ground state is in some doubt; see the notes after the results.", "values": {"surface_energy_J_per_m2": 0.29, "ionisation_energy_eV": 6.54, "electron_affinity_eV": 4.76, "ionisation_energy_hse06_eV": 7.35, "electron_affinity_hse06_eV": 4.49, "gap_at_face_eV": 1.78, "tensile_surface_stress_averaged_over_directions_N_per_m": 0.3, "outer_atoms_move_out_from_slab_middle_A": {"O": 0.12}, "moment_within_spheres_of_topmost_atoms_μB": {"Ni": 1.68}, "their_moment_within_spheres_in_the_crystal_μB": {"Ni": 1.69}}, "structure": {"cell": {"a": 4.904, "b": 6.287, "c": 12.21, "alpha": 76.31, "beta": 85.35, "gamma": 85.59}, "sites": [["Ni", "1a", 0, 0, 0], ["H", "2i", 0.091, 0.6109, 0.0666], ["H", "2i", 0.1274, 0.0904, 0.1835], ["H", "2i", 0.2717, 0.6537, 0.9552], ["H", "2i", 0.3509, 0.3461, 0.2209], ["H", "2i", 0.4046, 0.0267, 0.1206], ["H", "2i", 0.4252, 0.1065, 0.6583], ["C", "2i", 0.0513, 0.7851, 0.614], ["C", "2i", 0.0982, 0.5236, 0.4538], ["C", "2i", 0.1279, 0.3952, 0.3734], ["C", "2i", 0.2625, 0.6991, 0.4428], ["C", "2i", 0.3125, 0.3239, 0.8261], ["C", "2i", 0.3235, 0.4432, 0.2836], ["C", "2i", 0.4498, 0.7542, 0.3513], ["C", "2i", 0.4797, 0.624, 0.2722], ["O", "2i", 0.0507, 0.9081, 0.6769], ["O", "2i", 0.1906, 0.482, 0.8587], ["O", "2i", 0.2332, 0.7079, 0.0236], ["O", "2i", 0.2256, 0.1077, 0.1095], ["O", "2i", 0.2388, 0.8223, 0.5223], ["O", "2i", 0.2712, 0.1222, 0.8661]], "relaxed_in": "r²SCAN+rVV10", "starting_structure": "a measured one from the Crystallography Open Database", "slab": {"atoms": 123, "thickness_A": 18.1, "surface_cell": {"a": 4.9, "b": 12.34, "gamma": 92.3}}}, "ground_state": {"method": "r²SCAN+rVV10", "program": "dft", "energy_above_hull_meV_per_atom": 132, "magnetic_order": "ferromagnetic", "kind_of_order_is_decided_in_this_method": false}, "notes_on_the_results": {"notes": ["The remaining notes are on the crystal's structure and ground state.", "Its volume ends 7% smaller than in the measured structure from which it began. The calculation leaves out thermal and zero-point expansion.", "The magnetic order is undecided, since the lowest states are too close to rank with confidence."]}, "run_times": {"this_property": ["The learned potential PET-OMat, first guess at the structure, which DFT may not use (41 atoms): 15 s on 4 vCPUs (Intel Xeon).", "The learned potential PET-OMat, screening and relaxations of candidate slabs, 5 runs: from 10 s (at most 96 atoms) to 20 min (at most 200 atoms, 12 faces) on 16 vCPUs, summing to 36 min.", "r²SCAN+rVV10 relaxation in a fixed cell, 6 runs (spin-polarised, cell with vacuum): from 71 s (82 atoms, 8 k-points, 13 steps) to 4.2 min (246 atoms, 4 k-points, 9 steps) on 16 vCPUs (AMD EPYC), summing to 17 min.", "r²SCAN+rVV10 single point, 12 runs (spin-polarised): from 12 s (41 atoms, 40 k-points) to 2.7 min (205 atoms, 8 k-points, cell with vacuum) on 16 vCPUs, summing to 12 min.", "r²SCAN+rVV10 single point with band energies, 4 runs (spin-polarised): from 8 s (41 atoms, 24 k-points, bands at 1 k-point) to 5.1 min (205 atoms, 8 k-points, bands at 17 k-points, cell with vacuum) on 16 vCPUs (AMD EPYC), summing to 12 min.", "HSE06 single point with band energies (41 atoms, 24 k-points, bands at 2 k-points, spin-polarised): 65 s on 16 vCPUs (AMD EPYC).", "HSE06 single point, 3 runs (spin-polarised, cell with vacuum): from 2.0 min (123 atoms, 2 k-points) to 3.8 min (164 atoms, 2 k-points) on 16 vCPUs (AMD EPYC), summing to 7.9 min.", "Together these used 23 vCPU-hours.", "These runs were for 3 cuts of its faces together."]}}